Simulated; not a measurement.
{"formula": "TaFeP2", "space_group": "Pnma", "property": "relaxed structure and formation energy", "method": {"name": "r²SCAN", "program": "dft", "known_error": "On magnetic metals in our tests, it missed measured formation enthalpies by 0.08 eV per atom and volumes by 2% on average. Its competing phases and elements may have used any of our builds. Put on one zero, their energies agreed within 0.13 meV per atom in nine of ten, but about one magnetic run in fifty ended in another state."}, "notes": ["A learned potential took the relaxation's first steps, and DFT finished it. No distortion of lower symmetry was looked for, except any that an order of spins or orbitals brings, so the crystal may be unstable against one.", "The values with spin–orbit coupling rest on a further run, with no atom moved and the spins started along c. All the others leave it out.", "The hull is built from a list of measured and predicted phases of these elements, in the same method. Most of those were relaxed by a learned potential and then loosely by DFT, which in a few left the potential's cell as it was.", "In our tests the cohesive energies of 22 transition metals missed by 0.4 eV per atom on average, and a compound carries its elements' errors in proportion.", "The states at the Fermi level are averaged over about 0.1 eV.", "A label such as P1 counts that element's sites, in the structure's order.", "The formation energy is relative to bcc Ta, ferromagnetic bcc Fe and black P (measured enthalpies usually start from red P or else from white P, which lies higher).", "Our list of phases has no other structure of this formula, so none was compared.", "r²SCAN puts the magnetic metals Cr, Fe and Co too low in energy beside many of their compounds, so one that has been made can seem unstable, most of all where that element is among its competing phases. In our tests, the formation energies of CoSb, Co₂P, Zr₂Co, HfCo₂, FeGe, FeSi and Cr₃Si lay about 0.1 to 0.2 eV per atom above measured ones, but those of Pt's alloys with Cr or Fe (CrPt₃, FePt, FePt₃ and Fe₃Pt) lay about as far below.", "r²SCAN can give a metal moments that are too large, or that the real one lacks, and can choose the wrong order."], "structure": {"cell": {"a": 5.493, "b": 3.29, "c": 12.27}, "sites": [["Ta", "4c", 0.0093, 0.25, 0.1701], ["Fe", "4c", 0.0134, 0.25, 0.4174], ["P", "4c", 0.1471, 0.25, 0.692], ["P", "4c", 0.1954, 0.25, 0.963]], "relaxed_in": "r²SCAN", "before_relaxation": {"source": "a guess, made by putting other elements into another crystal's structure, and relaxing or resizing it with learned potentials", "space_group": "Pnma", "cell": {"a": 5.353, "b": 3.337, "c": 12.072}, "sites": [["Ta", "4c", 0.0064, 0.25, 0.1713], ["Fe", "4c", 0.0114, 0.25, 0.4121], ["P", "4c", 0.137, 0.25, 0.6866], ["P", "4c", 0.2092, 0.25, 0.9622]]}}, "values": {"formation_energy_eV_per_atom": -0.646, "energy_above_hull_meV_per_atom": 93, "cohesive_energy_eV_per_atom": 5.49, "band_gap_eV": 0.0, "states_at_fermi_level_per_eV_per_atom": 0.41, "unenhanced_sommerfeld_coefficient_mJ_per_K2_per_mol_of_atoms": 0.96, "density_g_per_cm3": 8.95, "volume_Å3_per_atom": 13.86, "magnetic_order": "ferromagnetic", "kind_of_order_is_decided_in_this_method": true, "net_moment_μB_per_formula_unit": 1.88, "formation_energy_with_spin_orbit_eV_per_atom": -0.642, "band_gap_with_spin_orbit_eV": 0.0, "states_at_fermi_level_with_spin_orbit_per_eV_per_atom": 0.41, "dimensions_of_bonding": 3, "is_polar": false, "nearest_neighbours_Å": {"Fe–P": 2.28, "Ta–P": 2.51}, "neighbours": {"Ta": "7 P at 2.51 to 2.74 Å, 3 Fe (1 at 2.93, 1 at 2.97 and 1 at 3.03 Å) and 4 Ta (2 at 3.29 and 2 at 3.37 Å)", "Fe": "5 P (1 at 2.28, 2 at 2.30 and 2 at 2.36 Å), 2 Fe at 2.62 Å and 3 Ta (1 at 2.93, 1 at 2.97 and 1 at 3.03 Å)", "P1": "2 Fe at 2.30 Å and 4 Ta (2 at 2.51 and 2 at 2.52 Å)", "P2": "3 Fe (1 at 2.28 and 2 at 2.36 Å) and 3 Ta (2 at 2.58 and 1 at 2.74 Å)"}, "lowest_mixture_of_other_formulas": [{"formula": "FeP", "space_group": "Pnma", "share_of_atoms": 0.5, "formation_energy_eV_per_atom": -0.45, "structure_is_from": "the Materials Project"}, {"formula": "TaP", "space_group": "I4_1md", "share_of_atoms": 0.5, "formation_energy_eV_per_atom": -1.028, "structure_is_from": "the Materials Project"}], "energy_above_that_mixture_meV_per_atom": 93}, "notes_on_the_results": {"notes": ["Through its 7 P, Ta shares faces with 2 Ta and 1 Fe, edges with 4 Ta and 2 Fe, and corners with 4 Ta and 10 Fe. Through its 5 P, Fe shares a face with 1 Ta, edges with 2 Ta and 4 Fe, and corners with 10 Ta.", "The relaxed crystal is itself among the listed phases, one built by analogy with a form of TaNiP₂."]}, "run_times": {"relaxation_and_ground_state": ["The learned potential PET-OMat, first guess at the structure, which DFT may not use (16 atoms): 11 s on 4 vCPUs (AMD EPYC).", "r²SCAN single point, 2 runs (16 atoms): 13 s (160 k-points, light settings) and 26 s (48 k-points, spin-polarised) on 4 vCPUs (Intel Xeon).", "r²SCAN single point, 21 runs (spin-polarised): from 8 s (16 atoms, 120 k-points, light settings) to 2.6 min (32 atoms, 192 k-points) on 16 vCPUs (Intel Xeon), summing to 11 min.", "r²SCAN relaxation, 6 runs: from 43 s (16 atoms, 180 k-points, 8 steps) to 3.6 min (32 atoms, 108 k-points, spin-polarised, 8 steps) on 16 vCPUs (Intel Xeon), summing to 8.3 min.", "r²SCAN single point with band energies (16 atoms, 384 k-points, bands at 202 k-points, spin-polarised): 59 s on 16 vCPUs (Intel Xeon).", "r²SCAN single point with density of states (16 atoms, 108 k-points, 864-point k-mesh for the density of states, spin-polarised): 35 s on 16 vCPUs (Intel Xeon).", "r²SCAN+SOC single point with density of states (16 atoms, 108 k-points, 864-point k-mesh for the density of states): 2.0 min on 16 vCPUs (Intel Xeon).", "Together these used 6.2 vCPU-hours."]}}